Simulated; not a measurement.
{"formula": "Mn3Pd12Si", "space_group": "P4/mmm", "property": "relaxed structure and formation energy", "method": {"name": "r²SCAN", "program": "dft", "known_error": "On magnetic metals in our tests, it missed measured formation enthalpies by 0.08 eV per atom and volumes by 2% on average. Its competing phases and elements may have used any of our builds. Put on one zero, their energies agreed within 0.13 meV per atom in nine of ten, but about one magnetic run in fifty ended in another state."}, "notes": ["A learned potential took the relaxation's first steps, and DFT finished it. No distortion of lower symmetry was looked for, except any that an order of spins or orbitals brings, so the crystal may be unstable against one.", "The hull is built from a list of measured and predicted phases of these elements, in the same method. Most of those were relaxed by a learned potential and then loosely by DFT, which in a few left the potential's cell as it was.", "In our tests the cohesive energies of 22 transition metals missed by 0.4 eV per atom on average, and a compound carries its elements' errors in proportion.", "The states at the Fermi level are averaged over about 0.1 eV.", "A label such as Mn1 counts that element's sites, in the structure's order.", "Our list of phases has no other structure of this formula, so none was compared.", "r²SCAN can give a metal moments that are too large, or that the real one lacks, and can choose the wrong order."], "caution": "Some of these results are doubtful; see the notes after them.", "structure": {"cell": {"a": 3.905, "c": 15.399}, "sites": [["Mn", "1a", 0, 0, 0], ["Mn", "2g", 0, 0, 0.2525], ["Pd", "1c", 0.5, 0.5, 0], ["Pd", "1d", 0.5, 0.5, 0.5], ["Pd", "2h", 0.5, 0.5, 0.2536], ["Pd", "4i", 0, 0.5, 0.1264], ["Pd", "4i", 0, 0.5, 0.3813], ["Si", "1b", 0, 0, 0.5]], "relaxed_in": "r²SCAN", "before_relaxation": {"source": "a guess, made by putting other elements into a known structure and scaling its cell", "space_group": "P4/mmm", "cell": {"a": 3.898, "c": 15.59}, "sites": [["Mn", "1a", 0, 0, 0], ["Mn", "2g", 0, 0, 0.2481], ["Pd", "1c", 0.5, 0.5, 0], ["Pd", "1d", 0.5, 0.5, 0.5], ["Pd", "2h", 0.5, 0.5, 0.249], ["Pd", "4i", 0, 0.5, 0.1242], ["Pd", "4i", 0, 0.5, 0.3729], ["Si", "1b", 0, 0, 0.5]]}}, "values": {"formation_energy_eV_per_atom": -0.364, "energy_above_hull_meV_per_atom": 61, "cohesive_energy_eV_per_atom": 4.34, "band_gap_eV": 0.0, "states_at_fermi_level_per_eV_per_atom": 0.77, "unenhanced_sommerfeld_coefficient_mJ_per_K2_per_mol_of_atoms": 1.83, "density_g_per_cm3": 10.4, "volume_Å3_per_atom": 14.67, "magnetic_order": "ferromagnetic", "kind_of_order_is_decided_in_this_method": false, "net_moment_μB_per_formula_unit": 14.68, "dimensions_of_bonding": 3, "is_polar": false, "nearest_neighbours_Å": {"Pd–Pd": 2.67, "Pd–Si": 2.67, "Mn–Pd": 2.75}, "neighbours": {"Mn1 and Mn2": "12 Pd at 2.75 to 2.78 Å [cuboctahedron]", "Pd1, Pd3 and Pd4": "8 Pd at 2.76 to 2.77 Å and 4 Mn at 2.75 to 2.76 Å [cuboctahedron]", "Pd2": "8 Pd at 2.67 Å and 4 Si at 2.76 Å [cuboctahedron]", "Pd5": "8 Pd (2 at 2.67, 4 at 2.76 and 2 at 2.77 Å), 2 Si at 2.67 Å and 2 Mn at 2.78 Å [cuboctahedron]", "Si": "12 Pd (8 at 2.67 and 4 at 2.76 Å) [cuboctahedron]"}, "shortest_distances_of_other_pairs_Å": {"Mn–Si": 3.81, "Mn–Mn": 3.89, "Si–Si": 3.9}, "lowest_mixture_of_other_formulas": [{"formula": "MnPd3", "space_group": "I4/mmm", "share_of_atoms": 0.75, "formation_energy_eV_per_atom": -0.364, "structure_is_from": "the Materials Project"}, {"formula": "Pd3Si", "space_group": "Pnma", "share_of_atoms": 0.25, "formation_energy_eV_per_atom": -0.608, "structure_is_from": "the Materials Project"}], "energy_above_that_mixture_meV_per_atom": 61}, "notes_on_the_results": {"notes": ["The formation energy is relative to antiferromagnetic δ-Mn (lower in r²SCAN than its usual form), fcc Pd (ferromagnetic in r²SCAN, unlike the real metal; the moments lower that metal by about 10 meV per Pd atom) and diamond Si.", "The magnetic order is undecided, since the lowest states are too close to rank with confidence."]}, "run_times": {"relaxation_and_ground_state": ["The learned potential PET-OMat, first guess at the structure, which DFT may not use (16 atoms): 9 s on 4 vCPUs (AMD EPYC).", "r²SCAN single point, 4 runs (16 atoms, spin-polarised): from 13 s (36 k-points) to 42 s (200 k-points, light settings) on 4 vCPUs (Intel Xeon), summing to 2.1 min.", "r²SCAN single point, 16 runs (spin-polarised): from 7 s (16 atoms, 256 k-points, light settings) to 4.5 min (64 atoms, 64 k-points, light settings) on 16 vCPUs, summing to 11 min.", "r²SCAN relaxation, 4 runs (spin-polarised): from 29 s (16 atoms, 196 k-points, 5 steps) to 2.2 min (16 atoms, 1,152 k-points, 4 steps) on 16 vCPUs, summing to 4.6 min.", "r²SCAN single point with band energies (16 atoms, 1,152 k-points, bands at 111 k-points, spin-polarised): 83 s on 16 vCPUs (AMD EPYC).", "Together these used 4.8 vCPU-hours."]}}